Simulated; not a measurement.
{"formula": "CoNb3S6", "space_group": "P6_322", "property": "phonon spectrum", "method": {"name": "harmonic phonons by finite displacements in r²SCAN", "program": "The DFT code for the forces and phonopy 4.13 for the interpolation, with our own scripts for the force constants and sums", "known_error": "In our tests on crystals that r²SCAN makes magnetic metals, the highest optical frequency at Γ, without any longitudinal shift, was typically 4% from the measured one and at worst 19% (12 crystals), but it gave a stable ferromagnet (hcp Co) a large imaginary mode in two programs."}, "notes": ["The force constants are from frozen waves at 6 distinct wavevectors, on a superlattice that is at least 11 Å across.", "Its magnetic state has less symmetry than its space group, as has any distortion that comes with it, which can split modes, and where it makes two kinds of one named point, the softer is listed.", "The electrons are smeared by 0.15 eV, which weakens any anomaly that comes from the Fermi surface.", "The sums over the modes are given whether or not the crystal survives to each temperature, and leave out anharmonicity, thermal expansion, the electrons' part and the spins' part.", "The k-points can move a metal's low modes far: in our tests a denser mesh raised one by half in one metal, and made a large imaginary one real in another.", "An instability that the Fermi surface causes between the calculated wavevectors could be missed, as could a weak one to a uniform strain.", "The Debye temperature is that of a Debye spectrum with the same mean frequency, and can lie far from the usual one, which rests on the sound waves.", "The dispersion's lines are in the reciprocal axes of the conventional cell, and run from Γ up to the wave that doubles the primitive cell. A point with * is interpolated, which is least sure for the lowest branches, and can make a real mode imaginary. The moments make some equivalent directions unlike. Each line is only one of those, and its indices don't say which.", "The remaining notes are on the crystal's structure and ground state.", "Without a U, r²SCAN can turn an insulating sulfide or selenide with moments into a metal, as r²SCAN did GaV₄S₈ in our tests, though most such metals had no gap in HSE06 either.", "r²SCAN can give a metal moments that are too large, or that the real one lacks, and can choose the wrong order."], "caution": "The crystal's structure or ground state is in some doubt; see the notes after the results.", "values": {"has_imaginary_modes": false, "highest_frequency_cm-1": 417, "optical_frequencies_at_gamma_cm-1": [63, 63, 91, 136, 137, 153, 153, 168, 172, 174, 174, 176, 177, 178, 179, 181, 183, 194, 195, 196, 196, 263, 264, 265, 266, 289, 289, 291, 291, 321, 323, 326, 327, 328, 330, 332, 332, 333, 333, 334, 336, 337, 337, 338, 339, 354, 356, 356, 356, 371, 374, 374, 377, 378, 391, 399, 417], "frequencies_at_zone_boundary_cm-1": {"A": [42, 42, 42, 42, 63, 63, 144, 144, 148, 148, 172, 172, 174, 174, 176, 176, 178, 178, 181, 181, 194, 194, 195, 195, 264, 264, 265, 265, 288, 288, 294, 294, 322, 322, 326, 326, 328, 328, 329, 329, 333, 333, 335, 335, 336, 336, 342, 342, 355, 355, 356, 356, 370, 370, 378, 378, 380, 380, 410, 410], "L": [102, 102, 119, 119, 120, 120, 135, 135, 144, 144, 148, 148, 154, 154, 161, 161, 166, 166, 169, 169, 174, 174, 180, 180, 284, 284, 290, 290, 293, 293, 298, 298, 306, 306, 312, 312, 316, 316, 324, 324, 329, 329, 332, 332, 335, 335, 344, 344, 351, 351, 357, 357, 360, 360, 380, 380, 383, 383, 389, 389], "M": [103, 111, 111, 114, 120, 121, 137, 138, 141, 145, 148, 151, 155, 156, 156, 158, 162, 164, 166, 170, 176, 177, 179, 181, 283, 287, 288, 290, 290, 294, 298, 302, 304, 308, 309, 311, 317, 320, 324, 326, 328, 328, 330, 334, 335, 336, 341, 346, 352, 352, 354, 358, 368, 368, 372, 372, 376, 387, 389, 394]}, "dispersion_cm-1": {"(ζ, 0, 0)": {"ζ = 0": [0, 0, 0, 63, 63, 91, 136, 137, 153, 153, 168, 172, 174, 174, 176, 177, 178, 179, 181, 183, 194, 195, 196, 196, 263, 264, 265, 266, 289, 289, 291, 291, 321, 323, 326, 327, 327, 330, 332, 332, 333, 333, 335, 336, 337, 337, 338, 339, 355, 355, 356, 356, 371, 374, 374, 377, 378, 391, 399, 417], "ζ = 1/4*": [56, 66, 81, 93, 96, 110, 133, 142, 148, 150, 158, 161, 165, 166, 167, 171, 171, 173, 174, 176, 182, 184, 187, 188, 271, 271, 279, 284, 294, 295, 298, 302, 305, 309, 312, 315, 319, 322, 323, 328, 333, 334, 336, 337, 340, 343, 344, 345, 348, 349, 351, 353, 372, 372, 375, 382, 383, 386, 393, 402], "ζ = 1/2": [103, 111, 111, 114, 120, 121, 137, 138, 141, 145, 148, 151, 155, 156, 156, 158, 162, 164, 166, 170, 176, 177, 179, 181, 283, 287, 288, 290, 290, 294, 298, 302, 304, 308, 309, 311, 317, 320, 324, 326, 328, 328, 330, 334, 335, 336, 341, 346, 352, 352, 354, 358, 368, 368, 372, 372, 376, 387, 389, 394]}, "(ζ, ζ, 0)": {"ζ = 0": [0, 0, 0, 63, 63, 91, 136, 137, 153, 153, 168, 172, 174, 174, 176, 177, 178, 179, 181, 183, 194, 195, 196, 196, 263, 264, 265, 266, 289, 289, 291, 291, 321, 323, 326, 327, 327, 330, 332, 332, 333, 333, 335, 336, 337, 337, 338, 339, 355, 355, 356, 356, 371, 374, 374, 377, 378, 391, 399, 417], "ζ = 1/3*": [110, 115, 117, 128, 129, 130, 133, 135, 137, 140, 141, 143, 149, 151, 154, 161, 163, 164, 167, 168, 174, 177, 179, 182, 282, 282, 287, 291, 292, 293, 299, 309, 310, 313, 319, 321, 321, 322, 325, 326, 327, 330, 331, 331, 333, 338, 339, 339, 348, 348, 350, 360, 361, 362, 371, 375, 376, 387, 393, 393], "ζ = 1/2": [103, 111, 111, 114, 120, 121, 137, 138, 141, 145, 148, 151, 155, 156, 156, 158, 162, 164, 166, 170, 176, 177, 179, 181, 283, 287, 288, 290, 290, 294, 298, 302, 304, 308, 309, 311, 317, 320, 324, 326, 328, 328, 330, 334, 335, 336, 341, 346, 352, 352, 354, 358, 368, 368, 372, 372, 376, 387, 389, 394]}, "(0, 0, ζ)": {"ζ = 0": [0, 0, 0, 63, 63, 91, 136, 137, 153, 153, 168, 172, 174, 174, 176, 177, 178, 179, 181, 183, 194, 195, 196, 196, 263, 264, 265, 266, 289, 289, 291, 291, 321, 323, 326, 327, 327, 330, 332, 332, 333, 333, 335, 336, 337, 337, 338, 339, 355, 355, 356, 356, 371, 374, 374, 377, 378, 391, 399, 417], "ζ = 1/4*": [22, 22, 34, 57, 57, 83, 138, 141, 150, 152, 170, 172, 174, 175, 175, 177, 178, 178, 181, 182, 194, 195, 195, 196, 263, 264, 265, 266, 288, 289, 292, 293, 321, 323, 326, 326, 328, 329, 330, 331, 333, 334, 334, 336, 336, 336, 339, 342, 355, 356, 356, 357, 370, 373, 373, 378, 380, 385, 404, 415], "ζ = 1/2": [42, 42, 42, 42, 63, 63, 144, 144, 148, 148, 172, 172, 174, 174, 176, 176, 178, 178, 181, 181, 194, 194, 195, 195, 264, 264, 265, 265, 288, 288, 294, 294, 322, 322, 326, 326, 328, 328, 329, 329, 333, 333, 335, 335, 336, 336, 342, 342, 355, 355, 356, 356, 370, 370, 378, 378, 380, 380, 410, 410]}}, "density_of_states": {"bin_width_cm-1": 25, "percent_of_modes": [0, 0, 1, 3, 4, 10, 15, 7, 0, 0, 2, 10, 13, 18, 8, 9, 1]}, "mean_frequency_cm-1": 259, "mean_frequency_by_element_cm-1": {"Co": 156, "Nb": 207, "S": 302}, "debye_temperature_of_the_mean_frequency_K": 496, "widest_gap_cm-1": 67, "branch_groups": [{"branches": 24, "range_cm-1": [0, 196], "kinetic_energy_percent": {"Nb": 53, "Co": 24, "S": 23}}, {"branches": 36, "range_cm-1": [263, 417], "kinetic_energy_percent": {"S": 85, "Nb": 15}}], "zero_point_energy_meV_per_atom": 48.1, "vibrational_free_energy_meV_per_atom": {"50 K": 48, "100 K": 46, "200 K": 35, "298 K": 16, "600 K": -86, "1000 K": -278}, "vibrational_entropy_J_per_K_mol_atoms": {"50 K": 1.2, "100 K": 5.4, "200 K": 15.4, "298 K": 23.5, "600 K": 39.6, "1000 K": 52.1}, "isochoric_heat_capacity_J_per_K_mol_atoms": {"50 K": 3.1, "100 K": 9.9, "200 K": 18.5, "298 K": 21.7, "600 K": 24.1, "1000 K": 24.6}, "isochoric_specific_heat_at_298_K_J_per_g_K": 0.409, "mean_on_site_force_constant_N_per_m": {"Co": 90, "Nb": 283, "S": 183}, "rms_displacement_along_one_axis_at_298_K_Å": {"Co": 0.082, "Nb": 0.063, "S": 0.071}, "rms_displacement_along_one_axis_at_0_K_Å": {"Co": 0.044, "Nb": 0.033, "S": 0.045}, "rms_displacement_by_axis_at_298_K_Å": {"Co": {"c": 0.076, "perpendicular to c": 0.084}, "Nb": {"c": 0.067, "perpendicular to c": 0.061}, "S": {"c": 0.071, "perpendicular to c": 0.07}}}, "structure": {"cell": {"a": 5.802, "c": 11.982}, "sites": [["Co", "2c", "1/3", "2/3", 0.25], ["Nb", "2a", 0, 0, 0], ["Nb", "4f", "1/3", "2/3", 0.5019], ["S", "12i", 0.0015, 0.3336, 0.3701]], "relaxed_in": "r²SCAN", "starting_structure": "a calculated one from the Materials Project"}, "ground_state": {"method": "r²SCAN", "program": "dft", "energy_above_hull_meV_per_atom": 0, "magnetic_order": "antiferromagnetic"}, "notes_on_the_results": {"notes": ["The zone's boundary is listed only where a wave doubles the cell. The softest mode there has 56% of its kinetic energy on Nb and 36% on S, and moves the atoms mostly perpendicular to c.", "The forces are those of its calculated antiferromagnetic order at 0 K.", "The remaining notes are on the crystal's structure and ground state.", "In its magnetic order, a distortion shifts atoms by up to 0.01 Å, which is averaged out in the structure that is given."]}, "run_times": {"this_property": ["r²SCAN single point, 139 runs (spin-polarised): from 64 s (40 atoms, 64 k-points) to 13 min (80 atoms, 32 k-points) on 16 vCPUs, summing to 8.8 h.", "phonopy, phonon spectrum and thermal properties from given force constants (20 atoms): 2 s on 4 vCPUs (AMD EPYC).", "phonopy, phonon density of states from given force constants (20 atoms): 2 s on 4 vCPUs (AMD EPYC).", "phonopy, phonon dispersion from given force constants (20 atoms): 2 s on 4 vCPUs (AMD EPYC).", "Together these used 141 vCPU-hours."]}}